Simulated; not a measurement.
{"formula": "Hf4C3N", "space_group": "R-3m", "property": "surface energy and work function", "of": {"face": "(1 0 -1 1)", "terminations": ["Hf, with C at 0.36 Å, Hf at 0.71 Å, C at 1.05 Å, Hf at 1.40 Å and C at 1.76 Å beneath it as cut", "N, with Hf at 0.35 Å beneath it as cut"]}, "method": {"name": "r²SCAN on a slab", "program": "dft", "known_error": "In our r²SCAN tests, work functions were 0.2 eV too low on average and up to 0.7 (37 faces of 16 crystals), and five elements' mean surface energies within 21% of measurement; compounds' are untested."}, "notes": ["The surface stress is rough: in our test on one face of a metal, it went from 0.8 to 1.9 N/m with the mesh and the thickness.", "The cut breaks 37.2 Hf–Hf (3.24 to 3.32 Å), 22.9 Hf–C (2.26 to 2.35 Å) and 8.6 Hf–N (2.33 Å) bonds per nm², for the two new faces together.", "The slab's two sides differ, so its energy and stress are their means, and any pair of numbers is in the order of the terminations.", "The slab is bare and stoichiometric. A learned potential (PET-OMat) chose its cut and starting positions, from which r²SCAN relaxed it, with its middle held. A reconstruction may have been missed, and no other thickness was tried.", "The values leave out spin–orbit coupling."], "structure": {"cell": {"a": 3.266, "c": 31.946}, "sites": [["Hf", "6c", 0, 0, 0.1238], ["Hf", "6c", 0, 0, 0.3745], ["C", "3a", 0, 0, 0], ["C", "6c", 0, 0, 0.2482], ["N", "3b", 0, 0, 0.5]], "relaxed_in": "r²SCAN", "starting_structure": "a calculated one from the Materials Project", "slab": {"atoms": 32, "thickness_A": 11.3, "surface_cell": {"a": 3.27, "b": 10.81, "gamma": 98.7}}}, "values": {"mean_surface_energy_J_per_m2": 4.2, "work_function_eV": [4.32, 4.53], "mean_tensile_surface_stress_averaged_over_directions_N_per_m": -2.0, "outer_atoms_move_out_from_slab_middle_A": [{"Hf": -0.14}, {"N": -0.34}]}, "ground_state": {"method": "r²SCAN", "program": "dft", "energy_above_hull_meV_per_atom": 8, "magnetic_order": "none"}, "notes_on_the_results": {"notes": ["Another cut of this face gives 3.99 J/m², as the mean of its two sides.", "Another cut of this face gives 4.02 J/m²."]}, "run_times": {"this_property": ["The learned potential PET-OMat, first guess at the structure, which DFT may not use (8 atoms): 20 s on 4 vCPUs (Intel Xeon).", "The learned potential PET-OMat, screening and relaxations of candidate slabs, 3 runs (at most 112 atoms): from 27 s (1 face) to 3.2 min (14 faces) on 16 vCPUs (AMD EPYC), summing to 4.7 min.", "r²SCAN relaxation in a fixed cell (40 atoms, 36 k-points, cell with vacuum, 6 steps): 39 s on 16 vCPUs (AMD EPYC).", "r²SCAN single point, 2 runs: 39 s (40 atoms, 85 k-points, cell with vacuum) and 76 s (8 atoms, 2,465 k-points) on 16 vCPUs.", "r²SCAN relaxation in a fixed cell, 4 runs (cell with vacuum): from 23 s (16 atoms, 84 k-points, 5 steps) to 9.9 min (64 atoms, 24 k-points, 6 steps) on 16 vCPUs, summing to 14 min.", "r²SCAN single point, 6 runs: from 35 s (16 atoms, 170 k-points, cell with vacuum) to 9.1 min (64 atoms, 45 k-points, cell with vacuum) on 16 vCPUs (Intel Xeon), summing to 17 min.", "r²SCAN single point (8 atoms, 1,955 k-points): 2.7 min on 4 vCPUs (Intel Xeon).", "Together these used 11 vCPU-hours.", "These runs were for 5 cuts of its faces together."]}}